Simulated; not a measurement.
{"formula": "Dy2Pd2Pb", "space_group": "P4/mbm", "property": "vacancy", "of": {"defect": "Pb vacancy", "ends_as": "Pd on Pb's site, 4.8 Å from a vacancy of Pd", "charge": 0}, "method": {"name": "r²SCAN supercell, relaxed in a fixed cell", "program": "our DFT code", "known_error": "In 25 pure metals the vacancy's energy was 0.3 eV from the measured one on average and up to 1.1 eV off; no alloy or metallic compound was checked, and of magnetic compounds only two oxides, whose O vacancies were 0.3 and 0.9 eV too high."}, "notes": ["It is in a supercell of 60 atoms that repeats every 11.1 Å.", "The 4f electrons of Dy are held in the core, so their moments are left out, and their number can't change beside a vacancy.", "In the compound the chemical potential of Pb is at most its element's, and wherever it is lower, the vacancy costs less by as much.", "The values leave out spin–orbit coupling.", "The remaining notes are on the crystal's structure and ground state.", "Dy is calculated as trivalent, with its 4f electrons held in the core, so their moment and levels are left out. Its PAW file is pslibrary's, regenerated with an added f projector that was set by agreement with VASP.", "The ground state's values with spin–orbit coupling are our DFT code's without it, plus the changes that VASP finds in r²SCAN, since our DFT code can't add it with our PAW files that hold 4f electrons in the core."], "caution": "Some of these results are doubtful; see the notes after them.", "structure": {"cell": {"a": 7.819, "c": 3.623}, "sites": [["Dy", "4g", 0.1722, 0.6722, 0], ["Pd", "4h", 0.3749, 0.8749, 0.5], ["Pb", "2b", 0, 0, 0.5]], "relaxed_in": "r²SCAN", "starting_structure": "a measured one from the Crystallography Open Database"}, "values": {"formation_energy_with_its_atom_put_in_its_element_eV": 1.83, "the_same_with_no_atom_moved_eV": 2.32, "element_as": "fcc Pb (space group Fm-3m)", "change_of_net_moment_without_4f_moments_muB": 0.0}, "ground_state": {"method": "r²SCAN", "program": "our DFT code", "energy_above_hull_meV_per_atom": 0, "magnetic_order_without_4f_moments": "none"}, "notes_on_the_results": {"notes": ["The energy with no atom moved is rough, since it adds the gain by relaxing as found on the relaxation's coarser k-points.", "Relaxing moves the nearest atoms: 4 Pd by 0.03 Å inwards; 8 Dy by 0.12 Å inwards on average; 2 Pb by 0.02 Å outwards. One Pd atom moves into the empty site and leaves its own, so the defect is an antisite, 4.8 Å from a vacancy of Pd. The distances that shorten by 0.4 Å or more, to under 3.6 Å, are 4 Dy–Pd from 5.86 to 3.30 Å, 2 Dy–Pd from 7.75 to 3.32 Å, 1 Pd–Pd from 3.62 to 3.05 Å, 2 Pd–Pd from 5.68 to 3.06 Å and 1 Pd–Pd from 7.16 to 3.07 Å.", "The final run's finer k-points raised the vacancy's energy by 0.20 eV, which is included. A learned potential (PET-OMat) gave DFT its first guess, and found no other low minimum by pushing the atoms around this vacancy. The potential also relaxed nearby atoms of other elements into the empty site. Only its lowest result was a further starting structure for DFT, with one Pd moved in from 4.8 Å away, though the nearest Pd lies at 3.1 Å. That led to the lowest form. A form with the site still empty could persist behind a barrier, which wasn't calculated. Such a search can miss a still lower form. Also relaxed: the same site from its first guess, 0.45 eV higher (its largest move is Pb's 0.06 Å)."]}, "run_times": {"this_property": ["The learned potential PET-OMat, relaxations of a supercell with a vacancy (59 atoms, 1 defect position): 25 s on 16 vCPUs (AMD EPYC).", "Our DFT code, r²SCAN relaxation in a fixed cell (59 atoms, 16 k-points, 5 steps): 42 s on 16 vCPUs (AMD EPYC).", "Our DFT code, r²SCAN single point, 5 runs: from 13 s (10 atoms, 882 k-points) to 91 s (59 atoms, 147 k-points) on 16 vCPUs (AMD EPYC), summing to 3.9 min.", "Our DFT code, r²SCAN single point (10 atoms, 96 k-points): 9 s on 4 vCPUs (AMD EPYC).", "Our DFT code, r²SCAN relaxation in a fixed cell, 2 runs (16 k-points, 4 steps): 95 s (60 atoms) and 96 s (59 atoms) on 16 vCPUs (Intel Xeon).", "Our DFT code, r²SCAN single point, 3 runs (59 atoms): from 3.9 min (16 k-points, spin-polarised) to 12 min (147 k-points) on 16 vCPUs (Intel Xeon), summing to 22 min.", "Together these used 8.0 vCPU-hours.", "Its runs, timed or not, include those on the perfect crystal, but not any shared ones behind its element's energy.", "Besides those, the learned potential PET-OMat, relaxations with an atom of another element moved into the empty site: 5 min on 16 vCPUs (AMD EPYC), for 64 vacancies at once."]}}